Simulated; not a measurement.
{"formula": "LiSc(CO3)2", "space_group": "R-3", "property": "relaxed structure and formation energy", "method": {"name": "r²SCAN", "program": "dft", "known_error": "On oxides and halides in our tests, it missed measured formation enthalpies by 0.07 eV per atom and volumes by 1% on average. Its competing phases and elements may have used any of our builds. Put on one zero, their energies agreed within 0.13 meV per atom in nine of ten, but about one magnetic run in fifty ended in another state."}, "notes": ["A learned potential took the relaxation's first steps, and DFT finished it. No distortion of lower symmetry was looked for, except any that an order of spins or orbitals brings, so the crystal may be unstable against one.", "The hull is built from a list of measured and predicted phases of these elements, in the same method. Most of those were relaxed by a learned potential and then loosely by DFT, which in a few left the potential's cell as it was.", "In our tests the cohesive energies of 22 transition metals missed by 0.4 eV per atom on average, and a compound carries its elements' errors in proportion.", "The formation energy is relative to bcc Li, hcp Sc (ferromagnetic in r²SCAN, unlike the real metal; the moments lower that metal by about 40 meV per Sc atom), graphite and O₂ molecules.", "Our list of phases has no other structure of this formula, so none was compared.", "The gap in r²SCAN is typically 20 to 30% too narrow, by our tests."], "values": {"formation_energy_eV_per_atom": -2.249, "energy_above_hull_meV_per_atom": 0, "cohesive_energy_eV_per_atom": 6.04, "band_gap_eV": 4.56, "gap_is_direct": false, "least_direct_gap_eV": 4.65, "density_g_per_cm3": 2.91, "volume_Å3_per_atom": 9.82, "magnetic_order": "none", "dimensions_of_bonding": 3, "is_polar": false, "nearest_neighbours_Å": {"C–O": 1.28, "Sc–O": 2.11, "Li–O": 2.19}, "neighbours": {"Li": "6 O at 2.19 Å [LiO₆ octahedron]", "Sc": "6 O at 2.11 Å [ScO₆ octahedron]", "C": "3 O at 1.28 Å", "O": "1 C at 1.28 Å, 1 Sc at 2.11 Å and 1 Li at 2.19 Å"}, "shortest_distances_of_other_pairs_Å": {"Li–Sc": 3.73}, "lowest_mixture_of_other_formulas": [{"formula": "Sc2(CO3)3", "space_group": "I2_13", "share_of_atoms": 0.7, "formation_energy_eV_per_atom": -2.26, "structure_is_by_analogy": true}, {"formula": "Li2CO3", "space_group": "C2/c", "share_of_atoms": 0.3, "formation_energy_eV_per_atom": -2.024, "structure_is_from": "the Materials Project"}], "energy_above_that_mixture_meV_per_atom": -60}, "structure": {"cell": {"a": 4.72, "c": 15.273}, "sites": [["Li", "3a", 0, 0, 0], ["Sc", "3b", 0, 0, 0.5], ["C", "6c", 0, 0, 0.2483], ["O", "18f", 0.0082, 0.2761, 0.2481]], "relaxed_in": "r²SCAN", "before_relaxation": {"source": "a calculated one, made by putting other elements into a structure from the Materials Project or the Crystallography Open Database and relaxing it with the learned potential PET-OMat", "space_group": "P-1", "cell": {"a": 4.765, "b": 4.783, "c": 5.844, "alpha": 66.05, "beta": 89.44, "gamma": 60.13}, "sites": [["Li", "1a", 0, 0, 0], ["Sc", "1f", 0.5, 0, 0.5], ["C", "2i", 0.2447, 0.5066, 0.7426], ["O", "2i", 0.0325, 0.228, 0.2579], ["O", "2i", 0.2557, 0.2296, 0.7434], ["O", "2i", 0.4896, 0.4811, 0.2586]]}}, "notes_on_the_results": {"notes": ["The crystal's relaxation began in space group P-1 with 10 atoms in the primitive cell, and ended within 0.03 Å of the higher symmetry of space group R-3.", "Through its 6 O, Li shares corners with 6 Sc and 6 C. Through its 6 O, Sc shares corners with 6 Li and 6 C. Through its 3 O, C shares corners with 3 Li and 3 Sc.", "The relaxed crystal is itself among the listed phases, one from Alexandria.", "No moments survive from a start with parallel spins.", "The band gap is indirect, from the zone-boundary point k = (0.5, 0, 0.5) to the zone-boundary point k = (0, 0, 1.5). The least direct gap lies at the zone-boundary point k = (0.5, 0, 0.5). Here k is in the reciprocal axes of the conventional cell."]}, "run_times": {"relaxation_and_ground_state": ["r²SCAN single point, 2 runs (10 atoms): 12 s (100 k-points, spin-polarised) and 12 s (432 k-points) on 4 vCPUs (Intel Xeon).", "r²SCAN relaxation (10 atoms, 100 k-points, 8 steps): 7 s on 16 vCPUs (AMD EPYC).", "r²SCAN single point with band energies, 3 runs (10 atoms, 100 k-points): from 7 s (bands at 51 k-points) to 15 s (bands at 139 k-points) on 4 vCPUs (Intel Xeon), summing to 31 s.", "Together these used 5.5 vCPU-minutes."]}}